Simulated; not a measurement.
{"formula": "Al", "space_group": "Fm-3m", "property": "the elastic constants, and the bulk, shear and Young's moduli, in a hybrid", "method": {"name": "small strains in a hybrid, starting from the crystal as relaxed in r²SCANh", "program": "dft", "run_in": "r²SCANh", "as_run": ["The DFT code strained the relaxed crystal in r²SCANh. Its stresses are corrected for a coarse k-mesh by runs of r²SCAN. r²SCAN has next to no gap there, so that correction is rough. With unscreened exchange a metal's shear constants may be further off."], "in_general": "The crystal is strained slightly along each independent direction, in the hybrid that relaxed it and its own magnetic order. Each cell's atoms are relaxed on a coarse k-mesh, and r²SCAN's change of stress on a fine one corrects for that, except in a magnetic or correlated insulator, or where a strain nearly closes r²SCAN's gap. The moduli are Hill's means at 0 K. The DFT code relaxes the crystal and each strained cell's atoms, and gives the stresses. Our own scripts combine them and fit the constants."}, "caution": "Some of these results are doubtful; see the notes after them.", "values": {"bulk_modulus_in_GPa": 95, "shear_modulus_in_GPa": 45, "Young's_modulus_in_GPa": 118}, "structure": {"cell": {"a": 3.985}, "sites": [["Al", "4a", 0, 0, 0]], "relaxed_in": "r²SCANh", "starting_structure": "a measured one from the Crystallography Open Database"}, "notes_on_the_results": {"notes": ["The DFT code strained the relaxed crystal in r²SCANh. Its stresses are corrected for a coarse k-mesh by runs of r²SCAN. r²SCAN has next to no gap there, so that correction is rough. With unscreened exchange a metal's shear constants may be further off.", "Elastic constants in GPa (atoms relaxed under strains of about 2%): C₁₁ = 153, C₁₂ = 66.5, C₄₄ = 46.9.", "A polycrystal, by Hill's mean: bulk modulus 95.4 GPa, shear modulus 45.4 GPa, Young's modulus 118 GPa, Poisson's ratio 0.29.", "With 4,096 k-points on the coarse mesh in place of 2,744, the bulk and shear moduli are 95.9 and 46.8 GPa, and single strains' stiffnesses move by up to 6%.", "Held at the hybrid's lattice and not its own, and with its atoms relaxed, r²SCAN gives a bulk modulus of 95.8 GPa and a shear modulus of 44.6 GPa."], "on_the_method": {"caveats": ["With 4,096 k-points on the coarse mesh in place of 2,744, the bulk and shear moduli are 95.9 and 46.8 GPa, and single strains' stiffnesses move by up to 6%."]}}, "run_times": {"this_calculation": ["r²SCAN relaxation in a fixed cell for the elastic constants (1 atom, 29×29×29 k-mesh, 1 step): 2 s on 4 vCPUs (AMD EPYC).", "r²SCAN relaxation in a fixed cell for the elastic constants, 2 runs (1 atom, 29×29×29 k-mesh, 1 step): 4 to 6 s each on 16 vCPUs (AMD EPYC).", "r²SCANh relaxation in a fixed cell for the elastic constants, 2 runs (1 atom, 14×14×14 k-mesh, 1 step): 24 to 38 s each on 16 vCPUs (AMD EPYC).", "r²SCAN single point for the elastic constants, 6 runs (1 atom): from 1 s (14×14×14 k-mesh) to 6 s (29×29×29 k-mesh) on 4 vCPUs, summing to 22 s.", "r²SCANh single point for the elastic constants, 2 runs (1 atom, 16×16×16 k-mesh): 26 to 51 s each on 16 vCPUs.", "Together these used 41 vCPU-minutes."]}}